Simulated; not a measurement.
{"formula": "Pt12Cu3Al", "space_group": "P4/mmm", "property": "plasma frequency and Fermi velocity", "method": {"name": "r²SCAN", "program": "The DFT code and BoltzTraP2 26.3.1", "known_error": "In our tests on 28 metals, its plasma frequencies missed the measured ones by 13% in the median and were mostly too high, most of all in the magnets Fe and FeSn, at 1.7 and 2.6 times the measured."}, "notes": ["BoltzTraP2 interpolated the bands from 3900 irreducible k-points. The sums over the Fermi surface are at 300 K, without spin–orbit coupling. The plasma frequency is Drude's, unscreened. All electrons are taken to have one mean free path λ, which isn't calculated. Correlations that make electrons heavier are left out."], "structure": {"cell": {"a": 3.872, "c": 15.476}, "sites": [["Pt", "1a", 0, 0, 0], ["Pt", "1b", 0, 0, 0.5], ["Pt", "2g", 0, 0, 0.2497], ["Pt", "4i", 0, 0.5, 0.1246], ["Pt", "4i", 0, 0.5, 0.375], ["Cu", "1c", 0.5, 0.5, 0], ["Cu", "2h", 0.5, 0.5, 0.2486], ["Al", "1d", 0.5, 0.5, 0.5]], "relaxed_in": "r²SCAN", "starting_structure": "a calculated one from the Alexandria database"}, "values": {"plasma_frequency_eV": 5.18, "rms_fermi_velocity_1e5_m_per_s": 4.26, "resistivity_times_mean_free_path_1e-16_ohm_m2": 8.75, "lowest_plasma_frequency_eV": 4.98, "highest_plasma_frequency_eV": 5.28, "resistivity_times_mean_free_path_along_best_axis_1e-16_ohm_m2": 8.28, "resistivity_times_mean_free_path_along_worst_axis_1e-16_ohm_m2": 9.87}, "ground_state": {"method": "r²SCAN", "program": "dft", "energy_above_hull_meV_per_atom": 12, "magnetic_order": "none"}, "notes_on_the_results": {"notes": ["The plasma frequency is 5.28 eV in the ab plane and 4.98 along c, with a root mean square of 5.18. On their own k-mesh, these sums have 0.82 states per eV and atom at the Fermi level.", "The resistivity times λ is 8.28 × 10⁻¹⁶ Ω m² in the ab plane and 9.87 along c, with a harmonic mean of 8.75."]}, "run_times": {"this_property": ["r²SCAN single point with band energies, 18 runs (16 atoms, 196 k-points): from 9 s (bands at 98 k-points) to 89 s (bands at 650 k-points) on 16 vCPUs, summing to 11 min.", "BoltzTraP2, band interpolation and Boltzmann transport, 5 runs (16 atoms, 12 bands): from 4 s (44 irreducible k-points) to 21 s (1,467 irreducible k-points) on 4 vCPUs (AMD EPYC), summing to 44 s.", "BoltzTraP2, band interpolation and Boltzmann transport (16 atoms, 12 bands, 3,900 irreducible k-points): 74 s on 32 vCPUs (Intel Xeon).", "Together these used 3.5 vCPU-hours."]}}